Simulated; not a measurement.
{"formula": "Pu2SbTe", "space_group": "P4/mmm", "property": "relaxed structure and formation energy", "method": {"name": "r²SCAN+rVV10", "program": "dft", "known_error": "On compounds of Pa to Cm in our tests, with or without rVV10, it missed over 50 measured formation enthalpies by 0.07 to 0.08 eV per atom and 147 volumes by 2.2% on average."}, "notes": ["A learned potential took the relaxation's first steps, and DFT finished it. No distortion of lower symmetry was looked for, except any that an order of spins or orbitals brings, so the crystal may be unstable against one.", "The values with spin–orbit coupling rest on a further run, with no atom moved and the spins started along c. All the others leave it out. With Pa to Cm we haven't tested the coupling's effect on the formation energy against measurement, and it can differ much between functionals and between programs.", "The hull is built from a list of measured and predicted phases of these elements, in the same method. Most of those were relaxed by a learned potential and then loosely by DFT, which in a few left the potential's cell as it was.", "In our tests the cohesive energies of Th to Cm missed by up to 1 eV per atom.", "The density takes Pu's mass number as 244.", "The states at the Fermi level are averaged over about 0.1 eV.", "A label such as Pu1 counts that element's sites, in the structure's order.", "Our list of phases has no other structure of this formula, so none was compared.", "A partly filled 5f shell has several states in r²SCAN, and a calculation can end in one that is up to 0.1 eV per atom above the lowest, with another gap and another ranking of the magnetic orders. In our tests, r²SCAN's volumes for metals with moments on plutonium ran from 6% too small to 10% too large.", "The moments on plutonium are the spins alone, without the orbital moment, which opposes the spin and is usually as large or larger. The real moments on plutonium, and their order, may be quite different, and in many such metals they vanish. With five 5f electrons plutonium's real moment is about 1 μB at most, and with six it is zero, so a larger spin here doesn't mean a larger real moment.", "Plutonium has no stable isotope, so this crystal is radioactive.", "DFT can miss strong correlation in the 5f bands of plutonium, so the real states at the Fermi level may be quite different.", "r²SCAN+rVV10 can give a metal moments that are too large, or that the real one lacks, and can choose the wrong order."], "caution": "Some of these results are doubtful; see the notes after them.", "structure": {"cell": {"a": 4.462, "c": 6.301}, "sites": [["Pu", "1a", 0, 0, 0], ["Pu", "1d", 0.5, 0.5, 0.5], ["Sb", "1b", 0, 0, 0.5], ["Te", "1c", 0.5, 0.5, 0]], "relaxed_in": "r²SCAN+rVV10", "before_relaxation": {"source": "a guess, made by putting other elements into another crystal's structure, and relaxing or resizing it with learned potentials", "space_group": "P4/mmm", "cell": {"a": 4.494, "c": 6.345}, "sites": [["Pu", "1a", 0, 0, 0], ["Pu", "1d", 0.5, 0.5, 0.5], ["Sb", "1b", 0, 0, 0.5], ["Te", "1c", 0.5, 0.5, 0]]}}, "values": {"formation_energy_eV_per_atom": -1.248, "energy_above_hull_meV_per_atom": 0, "cohesive_energy_eV_per_atom": 4.42, "band_gap_eV": 0.0, "states_at_fermi_level_per_eV_per_atom": 1.46, "unenhanced_sommerfeld_coefficient_mJ_per_K2_per_mol_of_atoms": 3.44, "density_g_per_cm3": 9.76, "volume_Å3_per_atom": 31.36, "magnetic_order": "ferromagnetic", "kind_of_order_is_decided_in_this_method": true, "net_moment_μB_per_formula_unit": 10.98, "formation_energy_with_spin_orbit_eV_per_atom": -1.19, "band_gap_with_spin_orbit_eV": 0.0, "states_at_fermi_level_with_spin_orbit_per_eV_per_atom": 2.35, "dimensions_of_bonding": 3, "is_polar": false, "nearest_neighbours_Å": {"Pu–Sb": 3.15, "Pu–Te": 3.15}, "neighbours": {"Pu1": "2 Sb at 3.15 Å and 4 Te at 3.15 Å", "Pu2": "2 Te at 3.15 Å and 4 Sb at 3.15 Å", "Sb": "6 Pu at 3.15 Å [octahedron]", "Te": "6 Pu at 3.15 Å [TePu₆ octahedron]"}, "lowest_mixture_of_other_formulas": [{"formula": "PuSb", "space_group": "Fm-3m", "share_of_atoms": 0.5, "formation_energy_eV_per_atom": -0.962, "structure_is_from": "the Materials Project"}, {"formula": "PuTe", "space_group": "Fm-3m", "share_of_atoms": 0.5, "formation_energy_eV_per_atom": -1.446, "structure_is_from": "the Materials Project"}], "energy_above_that_mixture_meV_per_atom": -44}, "notes_on_the_results": {"notes": ["Through its 4 Te, Pu1 shares edges with 4 Pu, and corners with 12 Pu (Pu–Te–Pu 90 to 180°). Through its 2 Te, Pu2 shares corners with 10 Pu (Pu–Te–Pu 90 to 180°). That count leaves out Sb.", "The formation energy is relative to distorted δ-Pu (not its usual form, antiferromagnetic in r²SCAN+rVV10, unlike the real metal), rhombohedral Sb and trigonal Te.", "The relaxed crystal is itself among the listed phases, one built by analogy with a form of Ce₂SbTe.", "Spin–orbit coupling's change in the states at the Fermi level is so large that it may come from a sharp peak in the density of states, and is then unreliable."]}, "run_times": {"relaxation_and_ground_state": ["The learned potential PET-OMat, first guess at the structure, which DFT may not use (4 atoms): 11 s on 4 vCPUs (AMD EPYC).", "r²SCAN+rVV10 single point, 7 runs (spin-polarised): from 30 s (4 atoms, 72 k-points) to 1.8 min (8 atoms, 128 k-points, light settings) on 4 vCPUs (Intel Xeon), summing to 8.4 min.", "r²SCAN+rVV10 single point, 8 runs (spin-polarised): from 59 s (16 atoms, 64 k-points, light settings) to 7.1 min (8 atoms, 360 k-points) on 16 vCPUs (Intel Xeon), summing to 19 min.", "r²SCAN+rVV10 relaxation, 6 runs (spin-polarised): from 61 s (4 atoms, 288 k-points, 5 steps) to 10 min (8 atoms, 360 k-points, 5 steps) on 16 vCPUs, summing to 20 min.", "r²SCAN+rVV10 single point with band energies, 3 runs (4 atoms, 1,694 k-points, spin-polarised): from 35 s (bands at 13 k-points) to 2.2 min (bands at 186 k-points) on 16 vCPUs, summing to 4.7 min.", "r²SCAN+rVV10 single point with density of states (4 atoms, 1,521 k-points, spin-polarised): 2.2 min on 16 vCPUs (Intel Xeon).", "r²SCAN+rVV10+SOC single point with density of states (4 atoms, 1,521 k-points): 8.3 min on 16 vCPUs (Intel Xeon).", "Together these used 15 vCPU-hours."]}}